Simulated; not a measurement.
{"formula": "Sn5PTe4", "space_group": "Imm2", "property": "Bader charges", "method": {"name": "r²SCAN+rVV10, with Bader's analysis of the density", "program": "our DFT code", "known_error": "In our tests on over 100 crystals, our DFT code's and VASP's mean charges of an element differed by 0.01 e in the median, and by about 0.3 e at most, in perchlorates, where our DFT code's match a calculation with all the electrons."}, "notes": ["A Bader charge is not an oxidation state: in a salt it's usually smaller, and in an alloy it also counts how the atoms share the space.", "Our own script averages the atoms' charges, and gives any maximum of the density on a bond between two like atoms of a non-metal or metalloid to those atoms.", "Electrons between the atoms, as in an electride, count as an atom's unless the density has a maximum there.", "The values leave out spin–orbit coupling."], "values": {"mean_charges_e": {"Sn": 0.7, "P": -0.95, "Te": -0.63}, "mean_basin_volumes_Å3": {"Sn": 25.1, "P": 28.3, "Te": 36.3}}, "structure": {"cell": {"a": 4.296, "b": 31.013, "c": 4.489}, "sites": [["Sn", "2a", 0, 0, 0], ["Sn", "4d", 0, 0.2017, 0.0894], ["Sn", "4d", 0, 0.413, 0.0739], ["P", "2b", 0, 0.5, 0.1174], ["Te", "4d", 0, 0.0992, 0.1032], ["Te", "4d", 0, 0.3019, 0.1003]], "relaxed_in": "r²SCAN+rVV10", "starting_structure": "a calculated one from the Alexandria database"}, "ground_state": {"method": "r²SCAN+rVV10", "program": "our DFT code", "energy_above_hull_meV_per_atom": 59, "magnetic_order": "none"}, "run_times": {"this_property": ["Our DFT code, r²SCAN+rVV10 single point with Bader charges (10 atoms, 288 k-points): 27 s on 16 vCPUs (AMD EPYC)."]}}